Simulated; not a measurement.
{"layers_of": "OH", "formula": "HO", "series": "Only the coverage changes.", "face": "Rh(211)", "about": "Part of a network of reactions for the thermal atomic layer deposition of Rh on itself. The slab was cut from the crystal at rev-vdW-DF2's lattice (a = 3.811 Å), and is 8.4 Å thick, with its lowest 50% of atoms held. It has (111) terraces three atoms wide, between (100) steps. In rev-vdW-DF2's tests of this slab with Cl, CO and an adatom, a finer k-mesh than the energies' moved an energy of adsorption by up to 0.02 eV (1.3%), a wider cell (where the site was the same) by 0.006 eV (0.4%), and more held layers by 0.03 eV (1.7%), where the percentages are of those energies' mean size. The clean slab has no moment in rev-vdW-DF2, but r²SCAN+rVV10 has a magnetic state that is 2 meV an atom lower, which isn't used.", "method": "Plane-wave PAW DFT in our DFT code. rev-vdW-DF2 made the structures and vibrations, from starts that learned potentials proposed, and r²SCAN+rVV10, optB88-vdW and RPBE are single points on those structures. optB88-vdW is close kin to rev-vdW-DF2, so their agreement shows little. RPBE has no dispersion, so it binds large fragments too weakly, to the slab and to each other. A star marks what is adsorbed. Energies are electronic, with no zero-point energy unless they say so. PET-MAD ran with D3 dispersion. The slab is Rh72, with its lowest 36 atoms held, in a cell of 1.07 nm² by 25 Å, with a dipole correction. Its k-mesh is 2×2 shifted for structures and 3×3 for energies, which are extrapolated from a Gaussian smearing of 0.2 eV. Each energy had a search for lower electronic states. rev-vdW-DF2's also tested for a magnet, and the other methods have spin only where it found one. Each layer is the lowest that was found with every copy whole and touching the slab, and with no atom of the slab over about 1.8 Å from its site. It has to repeat with the cell, so an order that doesn't fit is missed. Copies may not come within bonding distance, of about 1.25 single bonds, except by metal, Si or B atoms, or as bare P. Nothing here tests a layer against breaking up, or against a compound of the film.", "known_errors": ["Against 9 binding energies of H, O and small molecules on Ru, Rh and Ir, derived from measurements, the mean absolute error was 0.33 eV (29% of the mean size) in rev-vdW-DF2, 0.49 (43%) in r²SCAN+rVV10, 0.33 (29%) in optB88-vdW and 0.29 (25%) in RPBE. In rev-vdW-DF2, all of them were too strong. RPBE's error is mostly that of NH₃ and two alkanes, which it binds too weakly or not at all. In rev-vdW-DF2, 7 differences between them of over 0.2 eV (0.61 on average) were 25% off, and 100% had the right sign. So rev-vdW-DF2 missed our pass mark (0.2 eV and 25%, with differences under 50% off and 85% right in sign). Trends between faces are barely tested. No measured case had a halogen, a precursor or a large ligand, or was on Mo or a compound.", "Against the 7 densest layers seen in vacuum on Ru and Rh, the mean absolute error was 0.10 of a layer (17% of the mean size) in rev-vdW-DF2, 0.14 (23%) in r²SCAN+rVV10, 0.10 (17%) in optB88-vdW and 0.08 (14%) in RPBE. Ours end where one more molecule binds by under 30 kT, partly at assumed temperatures, and Cl's and Br's were 56% and 31% too dense in rev-vdW-DF2, though slow sticking may limit the measured ones. Against 2 measured falls of binding with coverage on Ru, the mean absolute error was 0.18 eV (41% of the mean size) in rev-vdW-DF2, 0.15 (34%) in r²SCAN+rVV10, 0.18 (40%) in optB88-vdW and 0.07 (16%) in RPBE. So rev-vdW-DF2 met our pass mark (20% in the layers, and 0.2 eV and 50% in the falls). No measured case was of a large ligand, or on Mo or a compound.", "For 42 random fragments and faces, a search twice as long from another seed differed by 0.010 eV a copy on average over 216 counts (4% of their mean change with coverage), and 0.24 at worst, where no atom of the slab had moved by over 0.8 Å. Where one had, it was 0.037 eV a copy on average over 69 counts (11% of their mean change with coverage), and 0.23 at worst.", "In 54 random cases with no spin in the narrower cells, VASP's r²SCAN+rVV10 gave the changes in a copy's mean energy with coverage within 0.011 eV of this program's on average (2.4% of their mean size), and 0.05 eV at worst."], "search": "At each count the learned potential PET-MAD began 80 to 128 relaxations, of ordered and random arrangements and of changes to the lowest. Another learned potential also ranked the lowest, with short anneals. DFT relaxed up to 4 of each count, and a lower one may exist.", "reaction": "H2O(g) → OH* + 0.5 H2(g)", "how_to_read": "A further copy's energy is the mean for those added since the row before. Structures have z from the clean slab's highest atom. Distances between copies leave out H. Only the last listed copy vibrates, with everything else still, and it needn't be a typical one.", "clean_face_in_rev-vdW-DF2": {"sides_Å": [[10.44, 0.0], [-2.09, 10.23]], "repeats_of_its_smallest_cell": 6, "work_function_eV": 5.15, "highest_atoms_Å": "Rh 5.91 0.85 -2.24; Rh 5.91 9.37 -2.24; Rh 3.82 2.55 -2.24; Rh 8.00 7.67 -2.24; Rh -0.35 5.96 -2.24; Rh 1.74 4.26 -2.24; Rh 0.00 8.52 -1.37; Rh 2.08 6.82 -1.37; Rh 0.00 0.00 -1.37; Rh 4.17 5.11 -1.37; Rh 6.26 3.41 -1.37; Rh 8.35 1.70 -1.37; Rh 2.43 9.36 -0.72; Rh 4.51 7.66 -0.72; Rh 2.43 0.84 -0.72; Rh 6.60 5.95 -0.72; Rh 8.69 4.25 -0.72; Rh 0.34 2.55 -0.72; Rh 4.83 1.66 0.00; Rh 6.92 -0.05 0.00; Rh 2.75 3.36 0.00; Rh 6.92 8.48 0.00; Rh -1.43 6.77 0.00; Rh 0.66 5.07 0.00"}, "layers": [{"copies": 1, "per_nm²": 0.9, "each_further_copy_eV": {"rev-vdW-DF2": -0.58, "r²SCAN+rVV10": -0.7, "optB88-vdW": -0.62, "RPBE": -0.2, "range": "0.50 eV, 95% of their mean size (0.12 eV without RPBE)", "signs": "agree"}, "in_rev-vdW-DF2": {"copies_by_their_bonds": {"O to 2 Rh": 1}, "bonds_to_the_slab_Å": {"O–Rh": "2.07"}, "mean_bader_charge_e": -0.42, "work_function_eV": 5.16, "largest_move_of_a_slab_atom_Å": 0.06, "the_last_copy's_wavenumbers_cm-1": "85 283 422 640 711 3598", "structure_Å": "O 1.94 4.51 1.57; H 2.54 5.24 1.81"}}, {"copies": 4, "per_nm²": 3.7, "each_further_copy_eV": {"rev-vdW-DF2": -0.4, "r²SCAN+rVV10": -0.53, "optB88-vdW": -0.44, "RPBE": 0.0, "range": "0.53 eV, 155% of their mean size (0.13 eV without RPBE)", "signs": "too near zero to tell"}, "mean_of_all_copies_eV": {"rev-vdW-DF2": -0.45, "r²SCAN+rVV10": -0.57, "optB88-vdW": -0.49, "RPBE": -0.05}, "in_rev-vdW-DF2": {"copies_by_their_bonds": {"O to 2 Rh": 4}, "bonds_to_the_slab_Å": {"O–Rh": "2.05 to 2.09"}, "to_the_nearest_other_copy_Å": "3.00 to 5.27", "mean_bader_charge_e": -0.42, "work_function_eV": 5.12, "largest_move_of_a_slab_atom_Å": 0.15, "the_last_copy's_wavenumbers_cm-1": "99 291 437 662 727 3599", "structure_Å": "O 8.23 7.95 1.55; H 8.83 8.68 1.77; O 4.43 3.30 1.33; H 5.02 4.03 1.03; O 6.02 0.77 1.66; H 6.54 1.46 2.11; O 1.64 4.35 1.65; H 2.21 5.01 2.11"}}, {"copies": 6, "per_nm²": 5.6, "each_further_copy_eV": {"rev-vdW-DF2": -0.09, "r²SCAN+rVV10": -0.23, "optB88-vdW": -0.12, "RPBE": 0.37, "range": "0.60 eV, 296% of their mean size (0.14 eV without RPBE)", "signs": "differ, but only by RPBE's"}, "mean_of_all_copies_eV": {"rev-vdW-DF2": -0.33, "r²SCAN+rVV10": -0.46, "optB88-vdW": -0.36, "RPBE": 0.09}, "in_rev-vdW-DF2": {"copies_by_their_bonds": {"O to 2 Rh": 6}, "bonds_to_the_slab_Å": {"O–Rh": "2.07"}, "to_the_nearest_other_copy_Å": "2.99", "mean_bader_charge_e": -0.41, "work_function_eV": 5.03, "largest_move_of_a_slab_atom_Å": 0.13, "the_last_copy's_wavenumbers_cm-1": "159 325 407 747 750 3413", "structure_Å": "O -0.54 5.73 1.67; H -0.05 6.33 2.28; O 6.52 1.60 1.34; H 7.11 2.32 1.03; O 2.35 5.01 1.34; H 2.94 5.73 1.03; O 5.72 9.14 1.67; H 6.21 9.73 2.28; O 3.64 2.32 1.67; H 4.12 2.92 2.28; O 8.61 8.41 1.34; H 9.20 9.14 1.03"}}, {"copies": 8, "per_nm²": 7.5, "each_further_copy_eV": {"rev-vdW-DF2": -0.11, "r²SCAN+rVV10": -0.2, "optB88-vdW": -0.18, "RPBE": 0.4, "range": "0.60 eV, 270% of their mean size (0.09 eV without RPBE)", "signs": "differ, but only by RPBE's"}, "mean_of_all_copies_eV": {"rev-vdW-DF2": -0.27, "r²SCAN+rVV10": -0.39, "optB88-vdW": -0.32, "RPBE": 0.17}, "in_rev-vdW-DF2": {"copies_by_their_bonds": {"O to 2 Rh": 7, "O to 1 Rh": 1}, "bonds_to_the_slab_Å": {"O–Rh": "2.00 to 2.19"}, "to_the_nearest_other_copy_Å": "2.63 to 2.98", "mean_bader_charge_e": -0.42, "work_function_eV": 4.87, "largest_move_of_a_slab_atom_Å": 0.21, "the_last_copy_is_bonded": "O to 2 Rh", "the_last_copy's_wavenumbers_cm-1": "177 285 424 709 739 3601", "structure_Å": "O 0.30 6.73 1.34; H 0.91 7.45 1.06; O 4.49 3.29 1.34; H 5.17 3.97 1.13; O 7.19 4.74 0.92; H 7.54 5.36 1.59; O 10.37 1.81 1.14; H 10.72 2.44 1.80; O -2.57 7.47 1.68; H -2.11 8.07 2.30; O 5.74 0.63 1.67; H 6.22 1.24 2.26; O 8.59 -0.13 1.35; H 9.25 0.65 1.27; O 1.60 4.06 1.70; H 2.07 4.66 2.31"}}, {"copies": 10, "per_nm²": 9.4, "each_further_copy_eV": {"rev-vdW-DF2": -0.03, "r²SCAN+rVV10": -0.08, "optB88-vdW": -0.08, "RPBE": 0.54, "range": "0.62 eV, 340% of their mean size (0.05 eV without RPBE)", "signs": "differ, but only by RPBE's"}, "mean_of_all_copies_eV": {"rev-vdW-DF2": -0.22, "r²SCAN+rVV10": -0.33, "optB88-vdW": -0.27, "RPBE": 0.24}, "in_rev-vdW-DF2": {"copies_by_their_bonds": {"O to 2 Rh": 7, "O to 1 Rh": 3}, "bonds_to_the_slab_Å": {"O–Rh": "2.00 to 2.11"}, "to_the_nearest_other_copy_Å": "2.60 to 3.40", "mean_bader_charge_e": -0.41, "work_function_eV": 5.17, "largest_move_of_a_slab_atom_Å": 0.36, "the_last_copy_is_bonded": "O to 2 Rh", "the_last_copy's_wavenumbers_cm-1": "250 320 450 1043 1051 2902", "structure_Å": "O 8.35 3.82 1.28; H 7.54 3.28 1.40; O 5.30 6.51 0.92; H 5.74 7.04 1.61; O 1.90 0.33 1.24; H 1.11 0.91 1.44; O 10.16 1.88 1.18; H 9.55 2.62 1.47; O 8.53 -0.17 1.42; H 9.17 0.65 1.35; O -1.70 8.38 1.36; H -1.03 9.15 1.30; O 2.32 4.94 1.36; H 2.04 4.61 2.24; O 6.43 1.69 1.39; H 6.11 1.38 2.26; O -0.46 5.81 1.67; H -1.14 5.08 1.83; O 3.63 2.29 1.67; H 3.00 1.50 1.76"}}, {"copies": 12, "per_nm²": 11.2, "each_further_copy_eV": {"rev-vdW-DF2": -0.1, "r²SCAN+rVV10": -0.15, "optB88-vdW": -0.15, "RPBE": 0.49, "range": "0.64 eV, 288% of their mean size (0.05 eV without RPBE)", "signs": "differ, but only by RPBE's"}, "mean_of_all_copies_eV": {"rev-vdW-DF2": -0.2, "r²SCAN+rVV10": -0.3, "optB88-vdW": -0.25, "RPBE": 0.28}, "in_rev-vdW-DF2": {"copies_by_their_bonds": {"O to 2 Rh": 6, "O to 1 Rh": 6}, "bonds_to_the_slab_Å": {"O–Rh": "1.96 to 2.05"}, "to_the_nearest_other_copy_Å": "2.54 to 2.85", "mean_bader_charge_e": -0.39, "work_function_eV": 5.68, "largest_move_of_a_slab_atom_Å": 0.29, "the_last_copy_is_bonded": "O to 1 Rh", "the_last_copy's_wavenumbers_cm-1": "93 239 492 592 986 3308", "structure_Å": "O 0.38 6.67 1.32; H 1.02 7.48 1.22; O 4.37 3.41 1.31; H 5.04 4.22 1.22; O 6.03 5.38 1.19; H 5.47 6.13 1.54; O 1.93 8.74 1.20; H 1.33 9.44 1.57; O 10.21 1.89 1.18; H 9.69 2.63 1.58; O 1.90 0.20 1.22; H 1.32 0.92 1.58; O 8.12 3.64 1.21; H 7.55 4.36 1.58; O -1.82 8.36 1.40; H -1.17 9.17 1.34; O 6.48 1.59 1.40; H 7.14 2.39 1.34; O 8.62 -0.09 1.31; H 9.29 0.73 1.24; O 1.63 4.13 1.67; H 2.14 4.75 2.23; O 4.31 7.43 1.27; H 3.50 7.92 1.57"}}, {"copies": 16, "per_nm²": 15.0, "each_further_copy_eV": {"rev-vdW-DF2": 0.42, "r²SCAN+rVV10": 0.26, "optB88-vdW": 0.42, "RPBE": 1.18, "range": "0.92 eV, 161% of their mean size (0.16 eV without RPBE)", "signs": "agree"}, "mean_of_all_copies_eV": {"rev-vdW-DF2": -0.05, "r²SCAN+rVV10": -0.16, "optB88-vdW": -0.08, "RPBE": 0.51}, "in_rev-vdW-DF2": {"copies_by_their_bonds": {"O to 2 Rh": 10, "O to 1 Rh": 6}, "bonds_to_the_slab_Å": {"O–Rh": "1.98 to 2.08"}, "to_the_nearest_other_copy_Å": "2.47 to 2.67", "mean_bader_charge_e": -0.37, "work_function_eV": 5.83, "largest_move_of_a_slab_atom_Å": 0.25, "the_last_copy_is_bonded": "O to 2 Rh", "the_last_copy's_wavenumbers_cm-1": "228 402 512 1032 1130 2529", "structure_Å": "O 6.05 5.34 1.22; H 5.26 5.98 1.41; O 5.80 0.87 1.63; H 5.14 0.07 1.78; O 2.30 0.63 1.25; H 1.49 1.09 1.59; O 8.19 3.74 1.29; H 7.34 4.20 1.51; O 4.27 7.11 1.27; H 3.30 6.91 1.37; O 8.29 1.38 0.57; H 8.00 2.26 1.02; O 2.17 9.19 1.32; H 1.32 9.67 1.52; O 7.75 7.35 1.70; H 7.13 6.58 1.87; O 1.82 6.68 0.62; H 1.25 7.44 0.95; O 0.24 2.27 1.39; H -0.63 2.57 1.72; O 5.68 9.16 1.66; H 5.02 8.39 1.82; O -0.26 8.24 0.59; H -0.76 9.02 0.97; O -0.53 5.67 1.68; H -1.14 4.89 1.84; O 10.26 -0.34 0.59; H 9.75 0.44 0.97; O 1.83 4.18 1.64; H 1.23 3.37 1.83; O 4.47 3.31 1.36; H 5.13 4.10 1.28"}}, {"copies": 17, "per_nm²": 15.9, "each_further_copy_eV": {"rev-vdW-DF2": 0.99, "r²SCAN+rVV10": 0.8, "optB88-vdW": 1.02, "RPBE": 1.85, "range": "1.05 eV, 90% of their mean size (0.22 eV without RPBE)", "signs": "agree"}, "mean_of_all_copies_eV": {"rev-vdW-DF2": 0.01, "r²SCAN+rVV10": -0.1, "optB88-vdW": -0.02, "RPBE": 0.59}, "in_rev-vdW-DF2": {"copies_by_their_bonds": {"O to 2 Rh": 11, "O to 1 Rh": 6}, "bonds_to_the_slab_Å": {"O–Rh": "1.99 to 2.09"}, "to_the_nearest_other_copy_Å": "2.42 to 2.62", "mean_bader_charge_e": -0.37, "work_function_eV": 5.75, "largest_move_of_a_slab_atom_Å": 0.21, "the_last_copy_is_bonded": "O to 1 Rh", "the_last_copy's_wavenumbers_cm-1": "296 360 441 789 943 3241", "structure_Å": "O 2.07 0.53 1.31; H 1.22 1.00 1.51; O 7.93 7.56 1.65; H 7.32 6.74 1.84; O 10.59 2.34 1.36; H 9.69 2.69 1.59; O 8.52 3.97 1.36; H 7.64 4.34 1.62; O 4.05 7.10 1.24; H 3.19 7.63 1.42; O 5.70 0.60 1.69; H 5.06 -0.18 1.85; O 5.69 9.09 1.69; H 5.08 8.30 1.85; O 6.43 5.61 1.39; H 5.56 5.95 1.68; O 8.14 1.42 0.59; H 7.66 2.19 0.99; O 3.68 2.38 1.65; H 3.04 1.59 1.81; O 1.72 4.29 1.63; H 1.06 3.52 1.83; O 4.12 4.79 0.53; H 3.84 5.70 0.98; O 6.11 3.09 0.58; H 5.59 3.85 0.95; O -0.18 8.36 0.58; H -0.56 9.21 0.99; O -0.34 5.91 1.63; H -0.96 5.09 1.80; O 8.05 10.02 0.57; H 7.48 10.77 0.91; O 2.22 8.78 1.28; H 1.26 8.52 1.36"}}, {"copies": 18, "per_nm²": 16.9, "each_further_copy_eV": {"rev-vdW-DF2": 0.9, "r²SCAN+rVV10": 0.68, "optB88-vdW": 0.86, "RPBE": 1.73, "range": "1.05 eV, 101% of their mean size (0.22 eV without RPBE)", "signs": "agree"}, "mean_of_all_copies_eV": {"rev-vdW-DF2": 0.06, "r²SCAN+rVV10": -0.06, "optB88-vdW": 0.03, "RPBE": 0.65}, "in_rev-vdW-DF2": {"copies_by_their_bonds": {"O to 2 Rh": 12, "O to 1 Rh": 6}, "bonds_to_the_slab_Å": {"O–Rh": "1.99 to 2.09"}, "to_the_nearest_other_copy_Å": "2.45 to 2.61", "mean_bader_charge_e": -0.37, "work_function_eV": 5.52, "largest_move_of_a_slab_atom_Å": 0.18, "the_last_copy_is_bonded": "O to 1 Rh", "the_last_copy's_wavenumbers_cm-1": "308 336 408 873 1047 3163", "structure_Å": "O 5.81 9.25 1.68; H 5.19 8.45 1.85; O 3.67 2.40 1.73; H 4.19 3.11 2.16; O 8.14 1.47 0.54; H 7.60 2.23 0.90; O 4.29 7.32 1.37; H 3.42 7.71 1.62; O 6.12 3.15 0.54; H 5.86 4.04 0.96; O 2.18 0.32 1.24; H 1.58 0.95 1.70; O 1.92 6.55 0.55; H 1.46 7.34 0.96; O -0.16 8.22 0.51; H -0.47 9.09 0.95; O 8.49 3.91 1.39; H 7.63 4.29 1.67; O 10.28 -0.29 0.52; H 10.01 0.56 1.00; O 0.08 2.11 1.34; H -0.79 2.52 1.59; O 3.93 4.86 0.56; H 3.40 5.63 0.92; O 1.60 4.09 1.68; H 1.00 3.28 1.86; O 7.87 7.51 1.69; H 7.26 6.72 1.87; O 6.30 5.54 1.35; H 5.44 5.98 1.58; O -0.44 5.85 1.67; H -1.05 5.03 1.85; O 5.81 0.73 1.67; H 5.20 -0.07 1.85; O 2.20 9.02 1.35; H 1.37 9.52 1.60"}}, {"copies": 19, "per_nm²": 17.8, "mean_of_all_copies_eV": {"rev-vdW-DF2": 0.18, "r²SCAN+rVV10": 0.05, "optB88-vdW": 0.12, "RPBE": 0.7}, "in_rev-vdW-DF2": {"copies_by_their_bonds": {"O to 2 Rh": 15, "O to 1 Rh": 4}, "bonds_to_the_slab_Å": {"O–Rh": "1.96 to 2.19"}, "to_the_nearest_other_copy_Å": "2.42 to 2.86", "mean_bader_charge_e": -0.4, "work_function_eV": 4.76, "largest_move_of_a_slab_atom_Å": 1.44, "the_last_copy_is_bonded": "O to 2 Rh", "the_last_copy's_wavenumbers_cm-1": "250 419 458 1008 1164 2661", "structure_Å": "O 8.29 1.37 0.61; H 7.83 1.95 1.31; O 7.95 9.77 0.53; H 7.52 10.61 0.87; O 1.89 8.66 1.14; H 2.61 9.00 1.75; O 6.79 2.26 2.53; H 6.99 1.59 3.21; O 9.20 3.85 1.32; H 9.59 2.95 1.45; O 0.69 2.10 1.27; H 1.05 1.16 1.41; O -0.55 8.06 0.40; H -1.00 8.89 0.74; O 3.64 2.25 2.07; H 3.13 1.37 2.03; O 6.97 5.45 1.25; H 7.08 4.47 1.33; O 0.20 10.49 1.24; H 0.76 9.64 1.36; O 3.72 4.63 0.44; H 3.26 5.45 0.80; O 1.81 6.34 0.45; H 1.72 7.28 0.92; O 5.77 3.29 0.48; H 5.01 3.93 0.67; O -0.42 6.27 2.24; H -0.84 5.67 2.90; O 1.72 4.47 2.28; H 1.28 3.87 2.92; O 6.20 9.71 2.63; H 6.69 9.22 3.31; O 4.80 7.34 1.33; H 4.16 7.92 1.80; O 7.65 7.58 2.33; H 7.08 6.83 2.62; O 5.89 -0.31 2.03; H 6.76 -0.34 2.57"}}], "denser_layers": "With 20 copies PET-MAD's relaxations left no such layer: two copies came within bonding distance (31 starts); one of the slab's atoms left its site (1 start). DFT didn't try that count. So the last row is where the search ended, and a real layer may saturate before or after it.", "lower_structures": ["In rev-vdW-DF2, with 10 in the cell, a start in which two copies came within bonding distance ended 0.22 eV a cell lower, so that layer is at best metastable.", "In rev-vdW-DF2, with 19 in the cell, a start in which two copies came within bonding distance ended 0.65 eV a cell lower, so that layer is at best metastable."], "whether_the_methods_agree_on_further_copies": {"margin_eV": 0.05, "on_each_member's_sign": {"agree": 4, "disagree": 4, "too_close_to_tell": 1}, "on_each_pair's_order": {"agree": 32, "disagree": 0, "too_close_to_tell": 4}}, "doubts": ["Some of these results are doubtful; see the notes after them."], "notes_on_the_results": {"doubts": ["With 19 in the cell, atoms of the slab move by up to 1.4 Å, which the listed structures don't show. So those energies include a lifting of atoms or a rebuilding of the face, which wasn't searched for itself. They can lie several eV a cell above the lowest, so no further copy's energy is listed between such a row and the next."]}, "run_times": ["a search for a fragment's layers with the learned potential PET-MAD (120 atoms): 5,779 s on 16 vCPUs (AMD EPYC).", "anneals by molecular dynamics, and relaxations with a learned potential, and not DFT, 10 runs (74 to 110 atoms): 29 to 106 s each on one shared H100.", "relaxations with a learned potential, and not DFT, 10 runs (74 to 110 atoms): 1 to 2 s each on one shared H100.", "rev-vdW-DF2 relaxation of a slab in our DFT code, 42 runs (72 to 110 atoms): 34 to 321 s each on 16 vCPUs (AMD EPYC, Intel Xeon).", "rev-vdW-DF2 single point on a slab in our DFT code, with a search for lower electronic states, 12 runs (72 to 110 atoms): 25 to 659 s each on 16 vCPUs (AMD EPYC).", "r²SCAN+rVV10 single point on a slab in our DFT code, with a search for lower electronic states, 11 runs (72 to 110 atoms): 122 to 599 s each on 16 vCPUs (AMD EPYC).", "optB88-vdW single point on a slab in our DFT code, with a search for lower electronic states, 11 runs (72 to 110 atoms): 38 to 99 s each on 16 vCPUs (AMD EPYC).", "RPBE single point on a slab in our DFT code, with a search for lower electronic states, 11 runs (72 to 110 atoms): 29 to 74 s each on 16 vCPUs (AMD EPYC).", "rev-vdW-DF2 force constants of an adsorbate by finite differences in our DFT code, 10 runs (74 to 110 atoms): 206 to 381 s each on 16 vCPUs (AMD EPYC, Intel Xeon)."]}